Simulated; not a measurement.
{"series": "decomposition of an adsorbed fragment, as the site changes (reaction: SiCl₂* → SiCl* + Cl*; crystal: Si₀.₅Ge₀.₅; face: (001)-2×1; cover of the other sites: none; strain: that of growth on Si)", "what_changes": "the site", "about": "These values are gathered from the members' own records, and the series may have further members that aren't given here. A pair of members is compared in the methods that have both. The methods disagree on it if two put it in opposite orders, each by more than any stated margin, and it's otherwise too close to tell if one is within that margin. Signs are counted likewise. A percentage is null where the mean size is within the margin. Agreement between methods doesn't show that they're right.", "quantities": [{"quantity": "the barrier from the lowest earlier minimum on the surface to the saddle, in eV", "methods_and_checks": ["Plane-wave PAW DFT on slabs in the DFT code, with no zero-point terms. A learned potential proposed the structures, r²SCAN+rVV10 converged them, and any other method is a single point on those. This sort of step missed our check against measurements. Against a barrier that we estimated from the measured lifetime of SiH₃ on Si(001) and an assumed prefactor, with zero-point terms added and the lowest of our mechanisms, r²SCAN+rVV10 was 0.34 eV too low (36% of its size). On the same structures the error was 0.34 eV (37%) in HSE06-D3(BJ), 0.53 eV (56%) in rev-vdW-DF2, 0.40 eV (43%) in RPBE. RPBE has no dispersion term, so can put a state that dispersion binds, as it does a large adsorbed molecule, far too high. The methods' agreement is therefore also counted without it."], "members": [{"member": "bridging neighbouring atoms of two dimers in one row (Si and Si)", "note": "Its own record lists a doubt.", "r²SCAN+rVV10": 0.72, "HSE06-D3(BJ)": 0.75, "rev-vdW-DF2": 0.66, "RPBE": 0.65}, {"member": "bridging the two atoms of one dimer (Si and Si)", "note": "Its own record lists a doubt. ", "r²SCAN+rVV10": 0.55, "HSE06-D3(BJ)": 0.64, "rev-vdW-DF2": 0.35, "RPBE": 0.44}], "agreement": {"margin": 0.03, "all methods but RPBE": {"on_each_member's_sign": {"agree": 2, "disagree": 0}, "on_each_pair's_order": {"agree": 1, "disagree": 0}}, "all methods": {"on_each_member's_sign": {"agree": 2, "disagree": 0}, "on_each_pair's_order": {"agree": 1, "disagree": 0}}, "HSE06-D3(BJ) against r²SCAN+rVV10": {"on_each_member's_sign": {"agree": 2, "disagree": 0}, "on_each_pair's_order": {"agree": 1, "disagree": 0}, "mean_difference": 0.06, "mean_absolute_difference_as_percent_of_the_mean_size": 9.4, "mean_absolute_difference_in_changes_between_members_as_percent_of_their_mean_size": 35.3}, "rev-vdW-DF2 against r²SCAN+rVV10": {"on_each_member's_sign": {"agree": 2, "disagree": 0}, "on_each_pair's_order": {"agree": 1, "disagree": 0}, "mean_difference": -0.13, "mean_absolute_difference_as_percent_of_the_mean_size": 20.5, "mean_absolute_difference_in_changes_between_members_as_percent_of_their_mean_size": 82.4}, "RPBE against r²SCAN+rVV10": {"on_each_member's_sign": {"agree": 2, "disagree": 0}, "on_each_pair's_order": {"agree": 1, "disagree": 0}, "mean_difference": -0.09, "mean_absolute_difference_as_percent_of_the_mean_size": 14.2, "mean_absolute_difference_in_changes_between_members_as_percent_of_their_mean_size": 23.5}}}, {"quantity": "the largest rise on the whole way from the reactants to the products, any desorption included, in eV", "methods_and_checks": ["Plane-wave PAW DFT on slabs in the DFT code, with no zero-point terms. A learned potential proposed the structures, r²SCAN+rVV10 converged them, and any other method is a single point on those. This sort of step missed our check against measurements. Against a barrier that we estimated from the measured lifetime of SiH₃ on Si(001) and an assumed prefactor, with zero-point terms added and the lowest of our mechanisms, r²SCAN+rVV10 was 0.34 eV too low (36% of its size). On the same structures the error was 0.34 eV (37%) in HSE06-D3(BJ), 0.53 eV (56%) in rev-vdW-DF2, 0.40 eV (43%) in RPBE. RPBE has no dispersion term, so can put a state that dispersion binds, as it does a large adsorbed molecule, far too high. The methods' agreement is therefore also counted without it."], "members": [{"member": "bridging neighbouring atoms of two dimers in one row (Si and Si)", "note": "Its own record lists a doubt.", "r²SCAN+rVV10": 0.72, "HSE06-D3(BJ)": 0.75, "rev-vdW-DF2": 0.66, "RPBE": 0.65}, {"member": "bridging the two atoms of one dimer (Si and Si)", "note": "Its own record lists a doubt. ", "r²SCAN+rVV10": 0.55, "HSE06-D3(BJ)": 0.64, "rev-vdW-DF2": 0.35, "RPBE": 0.44}], "agreement": {"margin": 0.03, "all methods but RPBE": {"on_each_member's_sign": {"agree": 2, "disagree": 0}, "on_each_pair's_order": {"agree": 1, "disagree": 0}}, "all methods": {"on_each_member's_sign": {"agree": 2, "disagree": 0}, "on_each_pair's_order": {"agree": 1, "disagree": 0}}, "HSE06-D3(BJ) against r²SCAN+rVV10": {"on_each_member's_sign": {"agree": 2, "disagree": 0}, "on_each_pair's_order": {"agree": 1, "disagree": 0}, "mean_difference": 0.06, "mean_absolute_difference_as_percent_of_the_mean_size": 9.4, "mean_absolute_difference_in_changes_between_members_as_percent_of_their_mean_size": 35.3}, "rev-vdW-DF2 against r²SCAN+rVV10": {"on_each_member's_sign": {"agree": 2, "disagree": 0}, "on_each_pair's_order": {"agree": 1, "disagree": 0}, "mean_difference": -0.13, "mean_absolute_difference_as_percent_of_the_mean_size": 20.5, "mean_absolute_difference_in_changes_between_members_as_percent_of_their_mean_size": 82.4}, "RPBE against r²SCAN+rVV10": {"on_each_member's_sign": {"agree": 2, "disagree": 0}, "on_each_pair's_order": {"agree": 1, "disagree": 0}, "mean_difference": -0.09, "mean_absolute_difference_as_percent_of_the_mean_size": 14.2, "mean_absolute_difference_in_changes_between_members_as_percent_of_their_mean_size": 23.5}}}, {"quantity": "the reaction energy, in eV", "methods_and_checks": ["Plane-wave PAW DFT on slabs in the DFT code, with no zero-point terms. A learned potential proposed the structures, r²SCAN+rVV10 converged them, and any other method is a single point on those. This sort of step missed our check against measurements. Against a barrier that we estimated from the measured lifetime of SiH₃ on Si(001) and an assumed prefactor, with zero-point terms added and the lowest of our mechanisms, r²SCAN+rVV10 was 0.34 eV too low (36% of its size). On the same structures the error was 0.34 eV (37%) in HSE06-D3(BJ), 0.53 eV (56%) in rev-vdW-DF2, 0.40 eV (43%) in RPBE. RPBE has no dispersion term, so can put a state that dispersion binds, as it does a large adsorbed molecule, far too high. The methods' agreement is therefore also counted without it."], "members": [{"member": "bridging neighbouring atoms of two dimers in one row (Si and Si)", "note": "Its own record lists a doubt.", "r²SCAN+rVV10": 0.17, "HSE06-D3(BJ)": 0.21, "rev-vdW-DF2": 0.22, "RPBE": 0.33}, {"member": "bridging the two atoms of one dimer (Si and Si)", "note": "Its own record lists a doubt.", "r²SCAN+rVV10": -0.06, "HSE06-D3(BJ)": 0.04, "rev-vdW-DF2": -0.13, "RPBE": -0.13}], "agreement": {"margin": 0.03, "all methods but RPBE": {"on_each_member's_sign": {"agree": 1, "disagree": 1}, "on_each_pair's_order": {"agree": 1, "disagree": 0}}, "all methods": {"on_each_member's_sign": {"agree": 1, "disagree": 1}, "on_each_pair's_order": {"agree": 1, "disagree": 0}}, "HSE06-D3(BJ) against r²SCAN+rVV10": {"on_each_member's_sign": {"agree": 1, "disagree": 1}, "on_each_pair's_order": {"agree": 1, "disagree": 0}, "mean_difference": 0.07, "mean_absolute_difference_as_percent_of_the_mean_size": 60.9, "mean_absolute_difference_in_changes_between_members_as_percent_of_their_mean_size": 26.1}, "rev-vdW-DF2 against r²SCAN+rVV10": {"on_each_member's_sign": {"agree": 2, "disagree": 0}, "on_each_pair's_order": {"agree": 1, "disagree": 0}, "mean_difference": -0.01, "mean_absolute_difference_as_percent_of_the_mean_size": 52.2, "mean_absolute_difference_in_changes_between_members_as_percent_of_their_mean_size": 52.2}, "RPBE against r²SCAN+rVV10": {"on_each_member's_sign": {"agree": 2, "disagree": 0}, "on_each_pair's_order": {"agree": 1, "disagree": 0}, "mean_difference": 0.045, "mean_absolute_difference_as_percent_of_the_mean_size": 100.0, "mean_absolute_difference_in_changes_between_members_as_percent_of_their_mean_size": 100.0}}}]}